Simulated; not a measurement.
{"formula": "Lu2Sn2O7", "space_group": "Fd-3m", "property": "core-level binding energy in X-ray photoemission", "of": {"line": "Sn 3d5/2"}, "method": {"name": "HSE06 without the valence electrons' spin–orbit coupling, with a core electron taken out of one atom in a supercell of 88 atoms, and the valence electrons relaxed (ΔSCF)", "program": "dft", "known_error": "In our tests without moments, this calculation in HSE06 put 15 measured lines of elements past Ti too low by 0.4 to 2.8 eV, so only differences between one element's crystals should be set against measurements."}, "notes": ["The hole leaves the supercell charged. The DFT code adds 0.49 eV for its periodic images, with the electrons' permittivity of 4.1 that it gives in r²SCAN.", "Counted from the valence band's top, an energy tells as much of that top as of the atom's charge, and a spectrum that is counted from the Fermi level would lie higher.", "The energies are the calculation's own, with no measured line to set their scale. In the supercell, the DFT code's search for a lower state of the electrons was off. Satellites, vibrations and surfaces are left out.", "The remaining notes are on the crystal's structure and ground state.", "The gap in r²SCAN is typically 20 to 30% too narrow, by our tests."], "structure": {"origin_choice": 2, "cell": {"a": 10.3}, "sites": [["Lu", "16c", 0, 0, 0], ["Sn", "16d", 0.5, 0.5, 0.5], ["O", "8a", 0.125, 0.125, 0.125], ["O", "48f", 0.4098, 0.125, 0.125]], "relaxed_in": "r²SCAN", "starting_structure": "a calculated one from the Materials Project"}, "values": {"binding_energy_from_the_valence_band_top_eV": 480.78, "counted_from": "the valence band's top"}, "ground_state": {"method": "r²SCAN", "program": "dft", "energy_above_hull_meV_per_atom": 0, "magnetic_order": "none"}, "notes_on_the_results": {"notes": ["The same calculation in plain r²SCAN gives 483.92 eV. Part of that difference is the core's own, and alike in all of the element's crystals."]}, "run_times": {"this_property": ["HSE06 single point (22 atoms, 16 k-points): 16 s on 16 vCPUs (AMD EPYC).", "r²SCAN DFPT permittivity and Born charges with their ground state (22 atoms, 4×4×4 k-mesh, 4×4×4 k-mesh for the density and further k-points of its own for the field's response): 16 s on 16 vCPUs (AMD EPYC).", "pydefect, image-charge correction: 2 s on 4 vCPUs (AMD EPYC).", "HSE06 ΔSCF core-level binding energy from a ground state and a spin-polarised core-hole run (88 atoms, 4 k-points): 12 min on 32 vCPUs (AMD EPYC).", "r²SCAN single point (22 atoms, 16 k-points): 4 s on 4 vCPUs (AMD EPYC).", "r²SCAN ΔSCF core-level binding energy from a ground state and a spin-polarised core-hole run (88 atoms, 4 k-points): 73 s on 16 vCPUs (AMD EPYC).", "Together these used 6.9 vCPU-hours."]}}